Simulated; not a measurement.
{"formula": "LaCoSb2", "space_group": "I4/mmm", "property": "altermagnetism and spin splitting", "method": {"name": "r²SCAN", "program": "dft", "known_error": "Its classing of a given order agreed with a second analysis for all 137 antiferromagnets in our tests, so it is as sure as the calculated order and structure."}, "notes": ["The values leave out spin–orbit coupling.", "The remaining notes are on the crystal's structure and ground state.", "r²SCAN puts the magnetic metals Cr, Fe and Co too low in energy beside many of their compounds, so one that has been made can seem unstable, most of all where that element is among its competing phases.", "r²SCAN can give a metal moments that are too large, or that the real one lacks, and can choose the wrong order."], "caution": "The crystal's structure or ground state is in some doubt; see the notes after the results.", "values": {"is_altermagnet": false, "largest_spin_moment_within_a_sphere_μB": 1.46}, "structure": {"cell": {"a": 4.437, "c": 20.13}, "sites": [["La", "4e", 0, 0, 0.1294], ["Co", "4d", 0, 0.5, 0.25], ["Sb", "4c", 0, 0.5, 0], ["Sb", "4e", 0, 0, 0.3135]], "relaxed_in": "r²SCAN", "starting_structure": "a calculated one from the Alexandria database"}, "ground_state": {"method": "r²SCAN", "program": "dft", "energy_above_hull_meV_per_atom": 95, "magnetic_order": "antiferromagnetic"}, "notes_on_the_results": {"notes": ["In the calculated order, spins are opposed in 1/4 of the Co–Co pairs at 3.14 Å and in half at 4.44 Å. The real crystal's pattern can be another.", "It isn't an altermagnet, since a translation takes one spin's atoms to the other's, which makes the two spins' bands the same at every k-point. None of the orders that were searched is one.", "The remaining notes are on the crystal's structure and ground state.", "Another structure of this formula, one from the Materials Project in space group P4/nmm, lies 5 meV per atom below the crystal.", "In its magnetic order, a distortion strains the crystal by up to 0.3% and shifts atoms by up to 0.04 Å, which is averaged out in the structure that is given."]}}